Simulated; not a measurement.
{"material": "amorphous SiO₂/largely crystalline HfO₂ with an oxide layer of 50% Sn and 50% Te", "family": "dipole layers between amorphous silica and largely crystalline hafnia", "design": {"dopant": "Sn", "codopant": "Te", "share": 50}, "added_cations_1e14_per_cm2": {"Sn": 3.63, "Te": 3.63}, "method": "Learned potentials made this structure. NEP89 quenched the two films, and PET-MAD relaxed them, and then, with every mass set to 25 u, melted the middle of the stack at 5000 K, held it at 3200 K for 4.5 ps, cooled it to 1400 K in 9 ps and then to 100 K, and relaxed it. r²SCAN at 500 eV (PAW, Γ point, dipole correction) then relaxed it for up to 12 steps, towards 0.12 eV/Å. Atoms tagged 0 stayed where the potentials put them, and those tagged 2 moved as one body. The undoped stacks' and crystalline oxides' values were calculated beforehand in the DFT code, with the same PAW files. A threshold shift is the vacuum step of a blank, which is the same stack with a layer of HfO₂, less this stack's.", "check_against_measurements": "This method missed its check: for six elements, differences between mean shifts were 0.32 V off, where 0.25 was allowed and predicting no change gives 0.44. That supports a large change's direction, and not its size. The other quantities are unchecked. No measured shift was compared for Sn. No measured shift was compared for Te.", "limits": "There is no silicon channel, gate metal or fixed charge, and the layer was put at the interface by hand. The potentials have no explicit long-range electrostatics. PET-MAD's energies favour large dipoles more than r²SCAN's do, so it probably exaggerates differences between layers. The slab's free faces can set its gap. The melt's height is fixed by an assumed volume for each oxide, which the added thickness mostly repeats.", "note": "This is one small glass. Its step scatters from glass to glass by 0.6 to 1.2 V, depending on the layer, so only the mean of many is a prediction. A state's shares are as the DFT code divides it among the atoms, and another division would give other shares.", "zero_of_the_shifts": "The blank only adds HfO₂ to HfO₂, which should shift nothing, yet its vacuum step lies 0.26 ± 0.05 V from that of the stack with no layer, for an unknown cause. So the zero of these shifts is unsure by about that much, and those from the blank were mostly more negative than the measured ones.", "threshold_shift_of_all_cells_V": {"mean": -0.39, "standard_error": 0.078, "cells": 126, "mean_from_the_stack_with_no_layer": -0.134}, "r2SCAN": {"vacuum_step_hafnia_less_silica_eV": -1.899, "slab_gap_eV": 3.249, "highest_filled_state_shares": {"O": 0.89, "Si": 0.01, "Hf": 0.0, "Sn": 0.0, "Te": 0.1}, "lowest_empty_state_shares": {"O": 0.54, "Si": 0.01, "Hf": 0.07, "Sn": 0.24, "Te": 0.14}, "threshold_shift_V": 0.933, "largest_force_left_eV_per_angstrom": 0.228, "dopants": {"Sn": {"effective_coordination_number": 5.06, "oxygen_bond_angstrom": 2.039, "share_of_its_oxygens_on_Si": 0.21, "share_of_its_oxygens_on_Hf": 0.58}, "Te": {"effective_coordination_number": 3.31, "oxygen_bond_angstrom": 1.918, "share_of_its_oxygens_on_Si": 0.29, "share_of_its_oxygens_on_Hf": 0.43}}, "Si_O_Si_bridges": 43, "oxygens_on_one_Si": 10, "O_O_bonds": 0}, "HSE06_on_that_structure": {"vacuum_step_hafnia_less_silica_eV": -2.007, "slab_gap_eV": 4.275}, "structure_from_the_learned_potentials": {"cell_angstrom": [10.5, 10.5, 30.0], "elements": "O Si Si Si O O O Si O O O O O O O Si O O Si Si O O Si O O Si O O Si O Si O Si O Si O O O Si O O O O O Si Si O O O Si O O O O Si O O Si O O O O O Si O Si O Si Si Si O O O O Hf O O O Hf Hf O Hf O Hf Hf O O Hf O O O O Hf O O O O Hf Hf O O O Hf O O Hf O O O O Hf O Hf Hf O O Hf Hf Hf O O O O O O O O O Hf O O Hf Hf Hf Hf O O O O Hf O O O O O Sn O O Te Sn Te O Te O O O O O O O O O Sn Te O O Sn O", "tags": "000101011001010100111011011100010111100000010000100101010111101011000101121212111112222212121112122222221121222112121211212212111121221211222111111111111111111111111111", "positions_angstrom": [[7.743, 0.365, 5.739], [9.655, 6.299, 8.358], [7.18, 1.645, 6.614], [8.824, 7.17, 11.282], [1.966, 5.513, 5.942], [2.33, 3.719, 9.767], [10.245, 7.582, 7.573], [2.027, 9.085, 10.417], [1.168, 10.3, 11.021], [6.762, 8.245, 5.545], [7.498, 1.3, 8.192], [9.401, 0.157, 9.838], [8.402, 5.485, 7.708], [7.23, 6.906, 11.424], [0.429, 5.288, 8.28], [9.212, 9.903, 15.231], [3.124, 0.401, 6.966], [3.268, 7.054, 7.704], [1.18, 6.722, 11.843], [2.807, 3.956, 11.277], [5.734, 5.162, 12.394], [9.973, 4.476, 5.988], [5.644, 6.506, 11.448], [4.73, 7.411, 12.45], [5.882, 6.712, 7.532], [8.209, 3.461, 14.926], [9.006, 8.736, 11.603], [7.004, 9.9, 10.276], [1.796, 0.036, 7.836], [5.55, 1.588, 6.415], [4.544, 6.226, 8.29], [1.282, 7.64, 10.516], [3.195, 3.532, 8.382], [9.176, 6.754, 9.789], [9.522, 1.36, 12.944], [9.768, 10.422, 13.799], [8.615, 2.608, 13.616], [1.057, 1.199, 8.73], [6.973, 10.341, 8.741], [4.412, 6.795, 5.406], [4.245, 4.676, 7.908], [9.366, 8.758, 5.554], [4.045, 2.17, 8.491], [4.347, 3.545, 11.048], [7.913, 9.271, 6.134], [8.308, 4.665, 6.31], [7.144, 5.593, 5.507], [2.264, 9.379, 8.881], [2.44, 3.068, 12.636], [2.872, 6.86, 6.126], [5.365, 10.351, 8.383], [4.913, 6.39, 9.94], [7.734, 9.245, 7.783], [3.365, 9.088, 11.29], [6.051, 6.814, 5.92], [10.4, 1.866, 11.531], [7.751, 3.126, 6.284], [8.415, 10.112, 11.024], [9.192, 8.278, 15.537], [3.464, 9.444, 13.943], [6.683, 8.134, 16.761], [1.903, 3.441, 7.37], [10.078, 6.468, 12.157], [0.908, 4.65, 6.847], [2.022, 5.334, 11.678], [3.439, 8.364, 12.744], [0.64, 10.018, 6.865], [0.274, 8.526, 6.374], [4.538, 0.976, 7.533], [0.295, 0.9, 10.219], [1.712, 7.989, 5.736], [8.199, 0.742, 12.123], [3.923, 7.918, 20.57], [2.36, 5.876, 22.773], [7.543, 2.725, 19.988], [10.333, 2.38, 22.567], [5.747, 2.424, 18.915], [2.361, 9.376, 22.776], [0.5, 2.364, 20.173], [7.498, 7.758, 19.021], [9.168, 1.28, 19.923], [2.435, 9.119, 19.883], [2.572, 2.302, 19.536], [3.826, 9.375, 24.173], [6.491, 0.632, 23.072], [7.606, 2.383, 22.774], [5.078, 5.881, 22.589], [6.491, 7.63, 23.072], [6.274, 0.97, 20.94], [5.121, 0.629, 24.546], [8.721, 6.271, 17.199], [7.937, 4.132, 24.59], [9.626, 9.802, 20.051], [1.182, 4.177, 20.925], [9.014, 7.05, 20.121], [7.603, 9.381, 22.777], [9.51, 3.367, 15.984], [3.826, 2.374, 24.174], [9.083, 2.38, 24.154], [10.376, 7.63, 24.521], [7.935, 0.633, 24.589], [10.332, 5.879, 22.566], [3.825, 5.875, 24.171], [5.078, 9.38, 22.59], [1.269, 7.948, 16.086], [10.325, 7.771, 17.368], [2.678, 7.624, 24.59], [6.09, 6.194, 18.86], [2.678, 4.125, 24.589], [5.122, 7.626, 24.547], [1.247, 0.625, 23.054], [5.931, 5.709, 16.32], [7.568, 6.665, 15.485], [1.246, 4.125, 23.052], [8.903, 8.97, 18.197], [2.678, 0.625, 24.594], [0.076, 5.959, 20.469], [9.083, 5.879, 24.154], [4.889, 6.11, 20.481], [9.4, 3.942, 19.908], [10.377, 4.127, 24.522], [1.25, 7.54, 20.911], [10.374, 0.63, 24.522], [5.122, 4.129, 24.548], [7.677, 9.455, 20.217], [5.079, 2.382, 22.591], [5.642, 8.836, 18.722], [3.988, 3.694, 17.304], [5.583, 9.49, 20.555], [6.369, 7.528, 20.995], [2.361, 2.374, 22.776], [4.719, 7.387, 17.636], [1.246, 7.626, 23.052], [9.082, 9.379, 24.154], [4.481, 2.106, 20.46], [7.605, 5.88, 22.775], [0.396, 5.87, 18.382], [6.491, 4.054, 20.987], [7.936, 7.63, 24.588], [6.491, 4.131, 23.072], [10.332, 9.38, 22.567], [7.663, 10.428, 15.362], [0.998, 0.406, 20.782], [3.992, 4.193, 20.258], [6.736, 8.046, 14.191], [0.763, 1.764, 16.244], [6.808, 2.972, 15.587], [7.685, 3.688, 18.152], [2.796, 4.223, 18.686], [5.955, 3.868, 17.162], [6.103, 3.344, 11.865], [0.383, 2.716, 18.064], [6.049, 9.362, 15.338], [10.086, 0.181, 16.372], [8.151, 5.035, 14.538], [4.304, 8.036, 15.811], [2.043, 7.493, 12.988], [1.796, 3.468, 15.537], [0.663, 9.015, 18.872], [3.548, 6.097, 18.718], [3.14, 8.78, 18.017], [3.85, 0.137, 20.306], [2.678, 9.254, 15.875], [1.074, 3.71, 13.818], [2.404, 0.658, 16.256], [0.442, 1.925, 14.021], [9.547, 4.387, 17.814], [7.124, 3.574, 10.42]]}, "structure_after_r2SCAN": {"cell_angstrom": [10.5, 10.5, 30.0], "elements": "O Si Si Si O O O Si O O O O O O O Si O O Si Si O O Si O O Si O O Si O Si O Si O Si O O O Si O O O O O Si Si O O O Si O O O O Si O O Si O O O O O Si O Si O Si Si Si O O O O Hf O O O Hf Hf O Hf O Hf Hf O O Hf O O O O Hf O O O O Hf Hf O O O Hf O O Hf O O O O Hf O Hf Hf O O Hf Hf Hf O O O O O O O O O Hf O O Hf Hf Hf Hf O O O O Hf O O O O O Sn O O Te Sn Te O Te O O O O O O O O O Sn Te O O Sn O", "tags": "000101011001010100111011011100010111100000010000100101010111101011000101121212111112222212121112122222221121222112121211212212111121221211222111111111111111111111111111", "positions_angstrom": [[7.743, 0.365, 5.739], [9.655, 6.299, 8.358], [7.18, 1.645, 6.614], [8.934, 7.164, 11.294], [1.966, 5.513, 5.942], [2.388, 3.706, 9.799], [10.245, 7.582, 7.573], [2.078, 9.049, 10.41], [1.066, 10.154, 10.962], [6.762, 8.245, 5.545], [7.498, 1.3, 8.192], [9.374, 0.336, 9.87], [8.402, 5.485, 7.708], [7.346, 6.845, 11.433], [0.429, 5.288, 8.28], [10.277, 9.85, 15.146], [3.124, 0.401, 6.966], [3.268, 7.054, 7.704], [1.348, 6.718, 11.862], [3.046, 4.016, 11.229], [5.631, 5.283, 12.439], [9.973, 4.476, 5.988], [5.733, 6.586, 11.428], [4.969, 7.648, 12.391], [5.882, 6.712, 7.532], [9.059, 3.543, 14.936], [9.072, 8.75, 11.482], [7.034, 10.016, 10.315], [1.796, 0.036, 7.836], [5.55, 1.588, 6.415], [4.544, 6.226, 8.29], [1.477, 7.549, 10.486], [3.195, 3.532, 8.382], [9.268, 6.706, 9.817], [9.869, 1.261, 12.868], [10.478, 10.442, 13.642], [9.397, 2.547, 13.72], [1.057, 1.199, 8.73], [6.973, 10.341, 8.741], [4.412, 6.795, 5.406], [4.245, 4.676, 7.908], [9.366, 8.758, 5.554], [4.045, 2.17, 8.491], [4.592, 3.721, 10.782], [7.913, 9.271, 6.134], [8.308, 4.665, 6.31], [7.144, 5.593, 5.507], [2.264, 9.379, 8.881], [2.983, 3.139, 12.624], [2.872, 6.86, 6.126], [5.365, 10.351, 8.383], [4.956, 6.449, 9.935], [7.734, 9.245, 7.783], [3.4, 9.225, 11.293], [6.051, 6.814, 5.92], [10.679, 1.85, 11.539], [7.751, 3.126, 6.284], [8.47, 10.158, 11.037], [10.285, 8.211, 15.394], [3.704, 9.488, 13.945], [7.707, 8.22, 16.59], [1.903, 3.441, 7.37], [10.232, 6.56, 12.184], [0.908, 4.65, 6.847], [2.182, 5.322, 11.716], [3.601, 8.47, 12.718], [0.64, 10.018, 6.865], [0.274, 8.526, 6.374], [4.538, 0.976, 7.533], [0.36, 0.884, 10.199], [1.712, 7.989, 5.736], [8.43, 0.651, 12.305], [5.032, 7.884, 20.55], [3.555, 5.79, 22.66], [8.675, 2.604, 19.915], [11.528, 2.295, 22.454], [6.856, 2.409, 18.859], [3.556, 9.291, 22.663], [1.64, 2.275, 20.084], [8.624, 7.603, 18.908], [10.31, 1.168, 19.883], [3.539, 9.063, 19.803], [3.695, 2.278, 19.426], [5.022, 9.29, 24.06], [7.686, 0.547, 22.958], [8.801, 2.298, 22.661], [6.274, 5.796, 22.476], [7.686, 7.544, 22.959], [7.424, 0.892, 20.822], [6.317, 0.544, 24.433], [9.694, 6.296, 17.159], [9.132, 4.047, 24.477], [10.712, 9.677, 19.95], [2.335, 4.111, 20.824], [10.17, 7.04, 20.059], [8.799, 9.296, 22.664], [10.441, 3.582, 15.881], [5.022, 2.289, 24.06], [10.278, 2.295, 24.041], [11.571, 7.545, 24.408], [9.13, 0.548, 24.476], [11.527, 5.794, 22.453], [5.021, 5.79, 24.058], [6.273, 9.295, 22.477], [2.432, 7.726, 16.106], [11.392, 7.708, 17.267], [3.874, 7.539, 24.477], [7.199, 5.96, 18.719], [3.874, 4.04, 24.476], [6.317, 7.541, 24.434], [2.442, 0.54, 22.941], [6.902, 5.83, 16.212], [8.606, 6.741, 15.358], [2.442, 4.04, 22.939], [9.969, 8.914, 18.105], [3.873, 0.539, 24.481], [1.201, 5.879, 20.378], [10.278, 5.794, 24.041], [5.982, 6.088, 20.384], [10.554, 3.852, 19.85], [11.572, 4.042, 24.409], [2.405, 7.433, 20.801], [11.569, 0.544, 24.409], [6.317, 4.043, 24.435], [8.763, 9.355, 20.096], [6.274, 2.297, 22.478], [6.742, 8.574, 18.665], [5.103, 3.722, 17.272], [6.704, 9.406, 20.434], [7.518, 7.407, 20.868], [3.556, 2.288, 22.663], [5.807, 7.326, 17.409], [2.441, 7.541, 22.939], [10.278, 9.294, 24.041], [5.604, 2.048, 20.36], [8.801, 5.795, 22.662], [1.436, 5.819, 18.264], [7.683, 3.96, 20.903], [9.132, 7.544, 24.475], [7.686, 4.045, 22.959], [11.527, 9.294, 22.454], [8.792, 10.409, 15.555], [2.185, 0.318, 20.674], [5.113, 4.163, 20.182], [7.801, 8.12, 14.044], [1.984, 1.653, 16.231], [7.718, 3.09, 15.693], [8.809, 3.648, 18.137], [3.901, 4.209, 18.621], [7.042, 4.077, 17.289], [6.12, 3.488, 11.961], [1.403, 2.604, 17.959], [7.134, 9.456, 15.184], [11.429, -0.084, 16.154], [8.972, 5.069, 14.402], [5.389, 8.285, 15.666], [2.248, 7.528, 12.957], [2.806, 3.531, 15.628], [1.757, 8.922, 18.778], [4.66, 6.093, 18.634], [4.248, 8.722, 17.949], [5.003, 0.075, 20.168], [3.628, 9.247, 15.936], [1.812, 3.708, 14.049], [3.621, 0.636, 16.464], [1.377, 1.914, 14.282], [10.631, 4.331, 17.751], [7.436, 3.718, 10.789]]}, "run_times": ["melt and quench of 2 cells with the learned potential PET-MAD, 64 runs (168 atoms): 2,907 to 5,144 s each on 4 vCPUs (AMD EPYC).", "r²SCAN relaxation, 128 runs (168 atoms): 144 to 926 s each on 16 vCPUs (AMD EPYC, Intel Xeon).", "HSE06 single point, 4 runs (168 atoms): 432 to 620 s each on 16 vCPUs (AMD EPYC)."]}